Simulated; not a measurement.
{"formula": "NaLaTeS", "space_group": "R-3m", "property": "relaxed structure and formation energy", "method": {"name": "r²SCAN+rVV10", "program": "dft"}, "notes": ["A learned potential took the relaxation's first steps, and DFT finished it. No distortion of lower symmetry was looked for, except any that an order of spins or orbitals brings, so the crystal may be unstable against one.", "The values with spin–orbit coupling rest on a further run, with no atom moved. All the others leave it out.", "The hull is built from a list of measured and predicted phases of these elements, in the same method. Most of those were relaxed by a learned potential and then loosely by DFT, which in a few left the potential's cell as it was.", "Our list of phases has no other structure of this formula, so none was compared.", "The gap in r²SCAN+rVV10 is typically 20 to 30% too narrow, by our tests.", "With spin–orbit coupling a gap in r²SCAN+rVV10 is usually too narrow, so it needn't be nearer the real one than the gap without."], "structure": {"cell": {"a": 4.824, "c": 35.806}, "sites": [["Na", "6c", 0, 0, 0.1954], ["La", "6c", 0, 0, 0.383], ["Te", "6c", 0, 0, 0.1066], ["S", "6c", 0, 0, 0.3031]], "relaxed_in": "r²SCAN+rVV10", "before_relaxation": {"source": "a calculated one from the Alexandria database", "space_group": "R-3m", "cell": {"a": 4.854, "c": 36.06}, "sites": [["Na", "6c", 0, 0, 0.1957], ["La", "6c", 0, 0, 0.3824], ["Te", "6c", 0, 0, 0.1058], ["S", "6c", 0, 0, 0.3031]]}}, "values": {"formation_energy_eV_per_atom": -1.865, "energy_above_hull_meV_per_atom": 26, "cohesive_energy_eV_per_atom": 4.6, "band_gap_eV": 2.49, "gap_is_direct": false, "least_direct_gap_eV": 2.92, "density_g_per_cm3": 4.44, "volume_Å3_per_atom": 30.07, "magnetic_order": "none", "formation_energy_with_spin_orbit_eV_per_atom": -1.862, "band_gap_with_spin_orbit_eV": 2.38, "least_direct_gap_with_spin_orbit_eV": 2.81, "dimensions_of_bonding": 3, "is_polar": false, "nearest_neighbours_Å": {"La–S": 2.86, "Na–Te": 3.0}, "neighbours": {"Na": "4 Te (3 at 3.00 and 1 at 3.18 Å) [NaTe₄ tetrahedron]", "La": "4 S (1 at 2.86 and 3 at 2.87 Å) and 3 Te at 3.45 Å", "Te": "4 Na (3 at 3.00 and 1 at 3.18 Å) and 3 La at 3.45 Å", "S": "4 La (1 at 2.86 and 3 at 2.87 Å)"}, "shortest_distances_of_other_pairs_Å": {"Na–Na": 3.46}, "lowest_mixture_of_other_formulas": [{"formula": "NaLa5S8", "space_group": "I-4", "share_of_atoms": 0.438, "formation_energy_eV_per_atom": -2.44, "structure_is_by_analogy": true}, {"formula": "NaLaTe2", "space_group": "R-3m", "share_of_atoms": 0.375, "formation_energy_eV_per_atom": -1.645, "structure_is_by_analogy": true}, {"formula": "Na2Te", "space_group": "Fm-3m", "share_of_atoms": 0.188, "formation_energy_eV_per_atom": -1.104, "structure_is_from": "the Materials Project"}], "energy_above_that_mixture_meV_per_atom": 26}, "notes_on_the_results": {"notes": ["Through its 4 Te, Na shares edges with 3 Na and 3 La, and corners with 6 Na (Na–Te–Na 107°) and 6 La. Through its 3 Te and 4 S, La shares edges with 3 Na and 9 La, and corners with 6 Na.", "The formation energy is relative to bcc Na, double hcp La, trigonal Te and orthorhombic S₈.", "No moments survive from a start with parallel spins.", "The band gap is indirect, from a point near k = (0.1, 0, 0.33) to a point near k = (0.33, 0.33, 0). The least direct gap lies at a point near k = (0.08, 0.01, 0.15). Here k is in the reciprocal axes of the conventional cell."], "on_the_method": {"known_error": "On compounds with a large volume per atom in our tests, it missed measured formation enthalpies by 0.06 eV per atom and volumes by 1.7% on average. Its competing phases and elements may have used any of our builds. Put on one zero, their energies agreed within 0.13 meV per atom in nine of ten, but about one magnetic run in fifty ended in another state."}}, "run_times": {"relaxation_and_ground_state": ["The learned potential PET-MAD, first guess at the structure, which DFT may not use (8 atoms): 8 s on 4 vCPUs (AMD EPYC).", "r²SCAN+rVV10 single point, 3 runs (8 atoms): from 10 s (32 k-points) to 15 s (200 k-points) on 4 vCPUs (Intel Xeon), summing to 36 s.", "r²SCAN+rVV10 relaxation (8 atoms, 49 k-points, 6 steps): 16 s on 4 vCPUs (Intel Xeon).", "r²SCAN+rVV10 single point with band energies, 3 runs (8 atoms, 49 k-points): from 16 s (bands at 31 k-points) to 19 s (bands at 45 k-points) on 4 vCPUs (Intel Xeon), summing to 52 s.", "r²SCAN+rVV10+SOC single point with band energies, 2 runs (8 atoms, 32 k-points): 12 s (bands at 12 k-points) and 18 s (with a search for the band edges over many further k-points) on 16 vCPUs (Intel Xeon).", "Together these used 15 vCPU-minutes."]}}